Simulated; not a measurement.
{"series": "Capture at the (+1/0) level of defects on a site of Ga in β-Ga₂O₃", "what_changes": "the atom that is put in", "about": "These values are gathered from the members' own records, and the series may have further members that aren't given here. A pair of members is compared in the methods that have both. The methods disagree on it if two put it in opposite orders, each by more than any stated margin, and it's otherwise too close to tell if one is within that margin. Signs are counted likewise. A percentage is null where the mean size is within the margin. Agreement between methods doesn't show that they're right.", "quantities": [{"quantity": "the level above the valence band, in eV", "methods_and_checks": ["DFT, in supercells of 120 to 224 sites, with the screened hybrid HSE06, r²SCAN with 1/ε∞ of exact exchange (DD-r²SCAN), the middle-range hybrid HISS and plain r²SCAN. Each has its own band edges and its own curves, along the line between the two charges' minima. A small v is a vacancy. HSE06's levels passed their lab check, missing 55 measured ones, mostly in Si, Ge and GaN, by 0.13 eV on average (10% of the gap), while HISS's and r²SCAN's failed it. HSE06's differences within a host missed by 0.14 eV, nearly their own mean size, its only three in oxides were about 0.4 eV too shallow, and no gate oxide or silicon nitride was checked."], "members": [{"member": "v_Ga", "note": "It lies on site 1 of Ga's 2 kinds (4 O at a mean 1.84 Å in the crystal). 0 is never the stable charge. Its own record has further notes."}, {"member": "Li_Ga", "note": "It lies on site 1 of Ga's 2 kinds (4 O at a mean 1.84 Å in the crystal). Its own record has further notes.", "DD-r²SCAN": 1.93, "HISS": 1.77, "r²SCAN": 0.25}, {"member": "Be_Ga", "note": "It lies on site 1 of Ga's 2 kinds (4 O at a mean 1.84 Å in the crystal). Its own record has further notes. It's outside the gap in r²SCAN. The search for starts, in HSE06 or r²SCAN, met a state well under its own lowest Be_Ga(+1), at this charge or another, in which the host had rearranged further or another defect had formed. That state wasn't taken as a start.", "HISS": 1.12}, {"member": "Na_Ga", "note": "It lies on site 2 of Ga's 2 kinds (6 O at a mean 2.00 Å in the crystal). Its own record has further notes.", "HISS": 1.57}, {"member": "Mg_Ga", "note": "It lies on site 2 of Ga's 2 kinds (6 O at a mean 2.00 Å in the crystal). Its own record has further notes."}, {"member": "K_Ga", "note": "It lies on site 2 of Ga's 2 kinds (6 O at a mean 2.00 Å in the crystal). Its own record has further notes. Its +1 is a form that was reached from a neighbouring charge, 0.57 eV (14% of the gap) under the search's, and other members may have such a form uncounted. The search for starts, in HSE06 or r²SCAN, met a state well under its own lowest K_Ga(+1), at this charge or another, in which the host had rearranged further or another defect had formed. That state wasn't taken as a start.", "HISS": 1.69, "r²SCAN": 0.33}, {"member": "Ca_Ga", "note": "It lies on site 2 of Ga's 2 kinds (6 O at a mean 2.00 Å in the crystal). Its own record has further notes."}, {"member": "Ti_Ga", "note": "It lies on site 2 of Ga's 2 kinds (6 O at a mean 2.00 Å in the crystal).", "DD-r²SCAN": 3.99, "HISS": 3.74, "r²SCAN": 2.98}, {"member": "V_Ga", "note": "It lies on site 2 of Ga's 2 kinds (6 O at a mean 2.00 Å in the crystal).", "DD-r²SCAN": 2.69, "HISS": 2.54}, {"member": "Cr_Ga", "note": "It lies on site 2 of Ga's 2 kinds (6 O at a mean 2.00 Å in the crystal).", "HISS": 1.36, "r²SCAN": 0.8}, {"member": "Mn_Ga", "note": "It lies on site 2 of Ga's 2 kinds (6 O at a mean 2.00 Å in the crystal).", "HISS": 2.3, "r²SCAN": 1.87}, {"member": "Fe_Ga", "note": "It lies on site 2 of Ga's 2 kinds (6 O at a mean 2.00 Å in the crystal). Its own record has further notes.", "DD-r²SCAN": 0.89, "HISS": 0.79}, {"member": "Co_Ga", "note": "It lies on site 2 of Ga's 2 kinds (6 O at a mean 2.00 Å in the crystal). Its own record has further notes.", "DD-r²SCAN": 1.4}, {"member": "Ni_Ga", "note": "It lies on site 2 of Ga's 2 kinds (6 O at a mean 2.00 Å in the crystal). Its own record has further notes."}, {"member": "Cu_Ga", "note": "It lies on site 2 of Ga's 2 kinds (6 O at a mean 2.00 Å in the crystal).", "HISS": 0.79}, {"member": "Zn_Ga", "note": "It lies on site 1 of Ga's 2 kinds (4 O at a mean 1.84 Å in the crystal). Its own record has further notes. It's outside the gap in r²SCAN.", "DD-r²SCAN": 1.43}, {"member": "As_Ga", "note": "It lies on site 2 of Ga's 2 kinds (6 O at a mean 2.00 Å in the crystal). +1 is never the stable charge. Its own record has further notes.", "DD-r²SCAN": 3.33, "HISS": 3.18}, {"member": "Sr_Ga", "note": "It lies on site 2 of Ga's 2 kinds (6 O at a mean 2.00 Å in the crystal). Its own record has further notes. It's outside the gap in r²SCAN. The search for starts, in HSE06 or r²SCAN, met a state well under its own lowest Sr_Ga(+1), at this charge or another, in which the host had rearranged further or another defect had formed. That state wasn't taken as a start. The search for starts, in HSE06 or r²SCAN, met a state well under its own lowest Sr_Ga(0), at this charge or another, in which the host had rearranged further or another defect had formed. That state wasn't taken as a start."}, {"member": "Mo_Ga", "note": "It lies on site 2 of Ga's 2 kinds (6 O at a mean 2.00 Å in the crystal).", "DD-r²SCAN": 3.63, "HISS": 3.58}, {"member": "Tc_Ga", "note": "It lies on site 2 of Ga's 2 kinds (6 O at a mean 2.00 Å in the crystal).", "DD-r²SCAN": 4.28, "HISS": 4.03, "r²SCAN": 2.88}, {"member": "Rh_Ga", "note": "It lies on site 2 of Ga's 2 kinds (6 O at a mean 2.00 Å in the crystal).", "DD-r²SCAN": 2.08, "HISS": 1.85}, {"member": "Pd_Ga", "note": "It lies on site 2 of Ga's 2 kinds (6 O at a mean 2.00 Å in the crystal).", "DD-r²SCAN": 2.88, "HISS": 2.78, "r²SCAN": 1.76}, {"member": "Ag_Ga", "note": "It lies on site 2 of Ga's 2 kinds (6 O at a mean 2.00 Å in the crystal).", "HISS": 1.36}, {"member": "Cd_Ga", "note": "It lies on site 2 of Ga's 2 kinds (6 O at a mean 2.00 Å in the crystal).", "HISS": 1.13, "r²SCAN": 0.05}, {"member": "Sb_Ga", "note": "It lies on site 2 of Ga's 2 kinds (6 O at a mean 2.00 Å in the crystal). +1 is never the stable charge.", "DD-r²SCAN": 4.08, "HISS": 3.97, "r²SCAN": 2.51}, {"member": "W_Ga", "note": "It lies on site 2 of Ga's 2 kinds (6 O at a mean 2.00 Å in the crystal). Its own record has further notes. It's outside the gap in r²SCAN.", "DD-r²SCAN": 4.6, "HISS": 4.6, "r²SCAN": 3.22}, {"member": "Os_Ga", "note": "It lies on site 2 of Ga's 2 kinds (6 O at a mean 2.00 Å in the crystal).", "DD-r²SCAN": 4.06, "HISS": 3.95, "r²SCAN": 2.65}, {"member": "Ir_Ga", "note": "It lies on site 2 of Ga's 2 kinds (6 O at a mean 2.00 Å in the crystal).", "DD-r²SCAN": 2.94, "HISS": 2.82, "r²SCAN": 1.65}, {"member": "Pt_Ga", "note": "It lies on site 2 of Ga's 2 kinds (6 O at a mean 2.00 Å in the crystal).", "DD-r²SCAN": 4.06, "HISS": 4.06, "r²SCAN": 2.73}, {"member": "Au_Ga", "note": "It lies on site 2 of Ga's 2 kinds (6 O at a mean 2.00 Å in the crystal).", "DD-r²SCAN": 2.59, "HISS": 2.42, "r²SCAN": 1.38}, {"member": "Hg_Ga", "note": "It lies on site 2 of Ga's 2 kinds (6 O at a mean 2.00 Å in the crystal).", "HISS": 1.54, "r²SCAN": 0.52}, {"member": "Pb_Ga", "note": "It lies on site 2 of Ga's 2 kinds (6 O at a mean 2.00 Å in the crystal). 0 is never the stable charge.", "DD-r²SCAN": 4.15, "HISS": 4.18, "r²SCAN": 2.47}, {"member": "Bi_Ga", "note": "It lies on site 2 of Ga's 2 kinds (6 O at a mean 2.00 Å in the crystal).", "DD-r²SCAN": 2.76, "HISS": 2.64}]}, {"quantity": "the mean of the two charges' relaxation energies, in eV"}, {"quantity": "the classical barrier to capturing an electron, in eV, where the level is in the gap and the curves give one under 2.5", "methods_and_checks": ["DFT, in supercells of 120 to 224 sites, with the screened hybrid HSE06, r²SCAN with 1/ε∞ of exact exchange (DD-r²SCAN), the middle-range hybrid HISS and plain r²SCAN. Each has its own band edges and its own curves, along the line between the two charges' minima. A small v is a vacancy. These missed their lab check: half of 16 in HSE06 were 0.12 to 2.3 eV where the measured activation energy is under 0.09, so a high one doesn't show that the real capture is slow."], "members": [{"member": "v_Ga", "note": "It lies on site 1 of Ga's 2 kinds (4 O at a mean 1.84 Å in the crystal). 0 is never the stable charge. Its own record has further notes. HSE06's, DD-r²SCAN's, HISS's and r²SCAN's rest on an extended curve."}, {"member": "Li_Ga", "note": "It lies on site 1 of Ga's 2 kinds (4 O at a mean 1.84 Å in the crystal). Its own record has further notes. HSE06's is not found, as the level stops moving. DD-r²SCAN's and HISS's rest on an extended curve. In HSE06 the carrier moves to other atoms on the way to the conduction band, and the curves follow it."}, {"member": "Be_Ga", "note": "It lies on site 1 of Ga's 2 kinds (4 O at a mean 1.84 Å in the crystal). Its own record has further notes. HSE06's, DD-r²SCAN's and HISS's rest on an extended curve."}, {"member": "Na_Ga", "note": "It lies on site 2 of Ga's 2 kinds (6 O at a mean 2.00 Å in the crystal). Its own record has further notes."}, {"member": "Mg_Ga", "note": "It lies on site 2 of Ga's 2 kinds (6 O at a mean 2.00 Å in the crystal). Its own record has further notes. HSE06's is 1.5 to over 2.5, by where the extension begins. DD-r²SCAN's and HISS's rest on an extended curve. In HSE06 the range of the electron's barrier includes an extension from a point at which two orbitals seem to mix, which tends to be too high."}, {"member": "K_Ga", "note": "It lies on site 2 of Ga's 2 kinds (6 O at a mean 2.00 Å in the crystal). Its own record has further notes. Its +1 is a form that was reached from a neighbouring charge, 0.57 eV (14% of the gap) under the search's, and other members may have such a form uncounted."}, {"member": "Ca_Ga", "note": "It lies on site 2 of Ga's 2 kinds (6 O at a mean 2.00 Å in the crystal). Its own record has further notes. HSE06's is 1.1 to 2.0, by where the extension begins. DD-r²SCAN's and HISS's rest on an extended curve. In HSE06 the range of the electron's barrier includes an extension from a point at which two orbitals seem to mix, which tends to be too high."}, {"member": "Ti_Ga", "note": "It lies on site 2 of Ga's 2 kinds (6 O at a mean 2.00 Å in the crystal). r²SCAN's rests on an extended curve.", "DD-r²SCAN": 0.03}, {"member": "V_Ga", "note": "It lies on site 2 of Ga's 2 kinds (6 O at a mean 2.00 Å in the crystal). r²SCAN's rests on an extended curve."}, {"member": "Cr_Ga", "note": "It lies on site 2 of Ga's 2 kinds (6 O at a mean 2.00 Å in the crystal)."}, {"member": "Mn_Ga", "note": "It lies on site 2 of Ga's 2 kinds (6 O at a mean 2.00 Å in the crystal). HSE06's, DD-r²SCAN's and HISS's rest on an extended curve.", "r²SCAN": 0.0}, {"member": "Fe_Ga", "note": "It lies on site 2 of Ga's 2 kinds (6 O at a mean 2.00 Å in the crystal). Its own record has further notes."}, {"member": "Co_Ga", "note": "It lies on site 2 of Ga's 2 kinds (6 O at a mean 2.00 Å in the crystal). Its own record has further notes."}, {"member": "Ni_Ga", "note": "It lies on site 2 of Ga's 2 kinds (6 O at a mean 2.00 Å in the crystal). Its own record has further notes. HSE06's and r²SCAN's rest on an extended curve."}, {"member": "Cu_Ga", "note": "It lies on site 2 of Ga's 2 kinds (6 O at a mean 2.00 Å in the crystal). HSE06's, DD-r²SCAN's and HISS's rest on an extended curve."}, {"member": "Zn_Ga", "note": "It lies on site 1 of Ga's 2 kinds (4 O at a mean 1.84 Å in the crystal). Its own record has further notes. HSE06's, DD-r²SCAN's and HISS's rest on an extended curve."}, {"member": "As_Ga", "note": "It lies on site 2 of Ga's 2 kinds (6 O at a mean 2.00 Å in the crystal). +1 is never the stable charge. Its own record has further notes. HSE06's and r²SCAN's rest on an extended curve.", "r²SCAN": 0.0}, {"member": "Sr_Ga", "note": "It lies on site 2 of Ga's 2 kinds (6 O at a mean 2.00 Å in the crystal). Its own record has further notes. HSE06's and DD-r²SCAN's rest on an extended curve."}, {"member": "Mo_Ga", "note": "It lies on site 2 of Ga's 2 kinds (6 O at a mean 2.00 Å in the crystal). HSE06's rests on an extended curve."}, {"member": "Tc_Ga", "note": "It lies on site 2 of Ga's 2 kinds (6 O at a mean 2.00 Å in the crystal). r²SCAN's rests on an extended curve.", "HISS": 0.05}, {"member": "Rh_Ga", "note": "It lies on site 2 of Ga's 2 kinds (6 O at a mean 2.00 Å in the crystal)."}, {"member": "Pd_Ga", "note": "It lies on site 2 of Ga's 2 kinds (6 O at a mean 2.00 Å in the crystal). HSE06's, DD-r²SCAN's, HISS's and r²SCAN's rest on an extended curve."}, {"member": "Ag_Ga", "note": "It lies on site 2 of Ga's 2 kinds (6 O at a mean 2.00 Å in the crystal)."}, {"member": "Cd_Ga", "note": "It lies on site 2 of Ga's 2 kinds (6 O at a mean 2.00 Å in the crystal). HSE06's is over 2.5. DD-r²SCAN's and HISS's rest on an extended curve."}, {"member": "Sb_Ga", "note": "It lies on site 2 of Ga's 2 kinds (6 O at a mean 2.00 Å in the crystal). +1 is never the stable charge. DD-r²SCAN's, HISS's and r²SCAN's rest on an extended curve.", "HISS": 0.0}, {"member": "W_Ga", "note": "It lies on site 2 of Ga's 2 kinds (6 O at a mean 2.00 Å in the crystal). Its own record has further notes.", "DD-r²SCAN": 0.0}, {"member": "Os_Ga", "note": "It lies on site 2 of Ga's 2 kinds (6 O at a mean 2.00 Å in the crystal).", "HISS": 0.09, "r²SCAN": 0.05}, {"member": "Ir_Ga", "note": "It lies on site 2 of Ga's 2 kinds (6 O at a mean 2.00 Å in the crystal)."}, {"member": "Pt_Ga", "note": "It lies on site 2 of Ga's 2 kinds (6 O at a mean 2.00 Å in the crystal). r²SCAN's rests on an extended curve.", "DD-r²SCAN": 0.0}, {"member": "Au_Ga", "note": "It lies on site 2 of Ga's 2 kinds (6 O at a mean 2.00 Å in the crystal). DD-r²SCAN's and HISS's rest on an extended curve.", "r²SCAN": 0.06}, {"member": "Hg_Ga", "note": "It lies on site 2 of Ga's 2 kinds (6 O at a mean 2.00 Å in the crystal). HSE06's and r²SCAN's rest on an extended curve."}, {"member": "Pb_Ga", "note": "It lies on site 2 of Ga's 2 kinds (6 O at a mean 2.00 Å in the crystal). 0 is never the stable charge. HSE06's, DD-r²SCAN's, HISS's and r²SCAN's rest on an extended curve.", "DD-r²SCAN": 0.0, "HISS": 0.0, "r²SCAN": 0.05}, {"member": "Bi_Ga", "note": "It lies on site 2 of Ga's 2 kinds (6 O at a mean 2.00 Å in the crystal). HSE06's rests on an extended curve."}]}, {"quantity": "the classical barrier to capturing a hole, in eV, where the level is in the gap and the curves give one under 2.5", "methods_and_checks": ["DFT, in supercells of 120 to 224 sites, with the screened hybrid HSE06, r²SCAN with 1/ε∞ of exact exchange (DD-r²SCAN), the middle-range hybrid HISS and plain r²SCAN. Each has its own band edges and its own curves, along the line between the two charges' minima. A small v is a vacancy. These missed their lab check: half of 16 in HSE06 were 0.12 to 2.3 eV where the measured activation energy is under 0.09, so a high one doesn't show that the real capture is slow."], "members": [{"member": "v_Ga", "note": "It lies on site 1 of Ga's 2 kinds (4 O at a mean 1.84 Å in the crystal). 0 is never the stable charge. Its own record has further notes. HSE06's, DD-r²SCAN's and r²SCAN's rest on an extended curve."}, {"member": "Li_Ga", "note": "It lies on site 1 of Ga's 2 kinds (4 O at a mean 1.84 Å in the crystal). Its own record has further notes. DD-r²SCAN's, HISS's and r²SCAN's rest on an extended curve."}, {"member": "Be_Ga", "note": "It lies on site 1 of Ga's 2 kinds (4 O at a mean 1.84 Å in the crystal). Its own record has further notes. HSE06's and DD-r²SCAN's rest on an extended curve.", "DD-r²SCAN": 0.0, "HISS": 0.03}, {"member": "Na_Ga", "note": "It lies on site 2 of Ga's 2 kinds (6 O at a mean 2.00 Å in the crystal). Its own record has further notes. HSE06's, DD-r²SCAN's and HISS's rest on an extended curve.", "DD-r²SCAN": 0.05, "r²SCAN": 0.06}, {"member": "Mg_Ga", "note": "It lies on site 2 of Ga's 2 kinds (6 O at a mean 2.00 Å in the crystal). Its own record has further notes. HSE06's and DD-r²SCAN's rest on an extended curve.", "DD-r²SCAN": 0.0}, {"member": "K_Ga", "note": "It lies on site 2 of Ga's 2 kinds (6 O at a mean 2.00 Å in the crystal). Its own record has further notes. Its +1 is a form that was reached from a neighbouring charge, 0.57 eV (14% of the gap) under the search's, and other members may have such a form uncounted. HSE06's, DD-r²SCAN's, HISS's and r²SCAN's rest on an extended curve.", "DD-r²SCAN": 0.09, "HISS": 0.03}, {"member": "Ca_Ga", "note": "It lies on site 2 of Ga's 2 kinds (6 O at a mean 2.00 Å in the crystal). Its own record has further notes. HSE06's and DD-r²SCAN's rest on an extended curve.", "DD-r²SCAN": 0.0}, {"member": "Ti_Ga", "note": "It lies on site 2 of Ga's 2 kinds (6 O at a mean 2.00 Å in the crystal)."}, {"member": "V_Ga", "note": "It lies on site 2 of Ga's 2 kinds (6 O at a mean 2.00 Å in the crystal)."}, {"member": "Cr_Ga", "note": "It lies on site 2 of Ga's 2 kinds (6 O at a mean 2.00 Å in the crystal). r²SCAN's rests on an extended curve.", "HISS": 0.03, "r²SCAN": 0.0}, {"member": "Mn_Ga", "note": "It lies on site 2 of Ga's 2 kinds (6 O at a mean 2.00 Å in the crystal).", "DD-r²SCAN": 0.38}, {"member": "Fe_Ga", "note": "It lies on site 2 of Ga's 2 kinds (6 O at a mean 2.00 Å in the crystal). Its own record has further notes. HSE06's, DD-r²SCAN's and r²SCAN's rest on an extended curve.", "DD-r²SCAN": 0.0}, {"member": "Co_Ga", "note": "It lies on site 2 of Ga's 2 kinds (6 O at a mean 2.00 Å in the crystal). Its own record has further notes. r²SCAN's rests on an extended curve.", "HISS": 0.06, "r²SCAN": 0.0}, {"member": "Ni_Ga", "note": "It lies on site 2 of Ga's 2 kinds (6 O at a mean 2.00 Å in the crystal). Its own record has further notes.", "HISS": 0.0, "r²SCAN": 0.0}, {"member": "Cu_Ga", "note": "It lies on site 2 of Ga's 2 kinds (6 O at a mean 2.00 Å in the crystal). DD-r²SCAN's rests on an extended curve.", "DD-r²SCAN": 0.0, "HISS": 0.03}, {"member": "Zn_Ga", "note": "It lies on site 1 of Ga's 2 kinds (4 O at a mean 1.84 Å in the crystal). Its own record has further notes. HSE06's and DD-r²SCAN's rest on an extended curve.", "HISS": 0.0}, {"member": "As_Ga", "note": "It lies on site 2 of Ga's 2 kinds (6 O at a mean 2.00 Å in the crystal). +1 is never the stable charge. Its own record has further notes."}, {"member": "Sr_Ga", "note": "It lies on site 2 of Ga's 2 kinds (6 O at a mean 2.00 Å in the crystal). Its own record has further notes. HSE06's and DD-r²SCAN's rest on an extended curve."}, {"member": "Mo_Ga", "note": "It lies on site 2 of Ga's 2 kinds (6 O at a mean 2.00 Å in the crystal). HSE06's, DD-r²SCAN's, HISS's and r²SCAN's rest on an extended curve."}, {"member": "Tc_Ga", "note": "It lies on site 2 of Ga's 2 kinds (6 O at a mean 2.00 Å in the crystal)."}, {"member": "Rh_Ga", "note": "It lies on site 2 of Ga's 2 kinds (6 O at a mean 2.00 Å in the crystal). r²SCAN's rests on an extended curve."}, {"member": "Pd_Ga", "note": "It lies on site 2 of Ga's 2 kinds (6 O at a mean 2.00 Å in the crystal)."}, {"member": "Ag_Ga", "note": "It lies on site 2 of Ga's 2 kinds (6 O at a mean 2.00 Å in the crystal). HSE06's, DD-r²SCAN's and HISS's rest on an extended curve."}, {"member": "Cd_Ga", "note": "It lies on site 2 of Ga's 2 kinds (6 O at a mean 2.00 Å in the crystal). In DD-r²SCAN and HISS the carrier moves to other atoms on the way to the valence band, and the curves follow it.", "DD-r²SCAN": 0.08}, {"member": "Sb_Ga", "note": "It lies on site 2 of Ga's 2 kinds (6 O at a mean 2.00 Å in the crystal). +1 is never the stable charge."}, {"member": "W_Ga", "note": "It lies on site 2 of Ga's 2 kinds (6 O at a mean 2.00 Å in the crystal). Its own record has further notes. HSE06's rests on an extended curve."}, {"member": "Os_Ga", "note": "It lies on site 2 of Ga's 2 kinds (6 O at a mean 2.00 Å in the crystal)."}, {"member": "Ir_Ga", "note": "It lies on site 2 of Ga's 2 kinds (6 O at a mean 2.00 Å in the crystal). DD-r²SCAN's and HISS's rest on an extended curve."}, {"member": "Pt_Ga", "note": "It lies on site 2 of Ga's 2 kinds (6 O at a mean 2.00 Å in the crystal)."}, {"member": "Au_Ga", "note": "It lies on site 2 of Ga's 2 kinds (6 O at a mean 2.00 Å in the crystal). HSE06's and r²SCAN's rest on an extended curve.", "r²SCAN": 0.05}, {"member": "Hg_Ga", "note": "It lies on site 2 of Ga's 2 kinds (6 O at a mean 2.00 Å in the crystal). r²SCAN's rests on an extended curve."}, {"member": "Pb_Ga", "note": "It lies on site 2 of Ga's 2 kinds (6 O at a mean 2.00 Å in the crystal). 0 is never the stable charge."}, {"member": "Bi_Ga", "note": "It lies on site 2 of Ga's 2 kinds (6 O at a mean 2.00 Å in the crystal).", "r²SCAN": 0.08}]}]}